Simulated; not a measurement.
{"formula": "Mg(HSO4)2", "space_group": "P2_1/c", "property": "relaxed structure and formation energy", "method": {"name": "r²SCAN", "program": "dft", "known_error": "On oxides and halides in our tests, it missed measured formation enthalpies by 0.07 eV per atom and volumes by 1% on average. Its competing phases and elements may have used any of our builds. Put on one zero, their energies agreed within 0.13 meV per atom in nine of ten, but about one magnetic run in fifty ended in another state."}, "notes": ["The hull is built from a list of measured and predicted phases of these elements, in the same method. Most of those were relaxed by a learned potential and then loosely by DFT, which in a few left the potential's cell as it was.", "A label such as O1 counts that element's sites, in the structure's order.", "The formation energy is relative to hcp Mg, H₂ molecules, orthorhombic S₈ and O₂ molecules.", "The gap in r²SCAN is typically 20 to 30% too narrow, by our tests."], "structure": {"cell": {"a": 4.936, "b": 8.269, "c": 8.075, "beta": 117.33}, "sites": [["Mg", "2a", 0, 0, 0], ["H", "4e", 0.4295, -0.0213, 0.6432], ["S", "4e", 0.3333, 0.1758, 0.772], ["O", "4e", 0.0848, 0.1182, 0.8048], ["O", "4e", 0.2914, 0.1551, 0.2111], ["O", "4e", 0.3217, 0.0831, 0.6004], ["O", "4e", 0.3679, 0.6502, 0.5701]], "relaxed_in": "r²SCAN", "before_relaxation": {"source": "a measured one from the Crystallography Open Database", "space_group": "P2_1/c", "cell": {"a": 4.94, "b": 8.273, "c": 8.08, "beta": 117.14}, "sites": [["Mg", "2a", 0, 0, 0], ["H", "4e", 0.357, 0, 0.61], ["S", "4e", 0.33, 0.1727, 0.7654], ["O", "4e", 0.0911, 0.1098, 0.8026], ["O", "4e", 0.2794, 0.1599, 0.2045], ["O", "4e", 0.3147, 0.0808, 0.5934], ["O", "4e", 0.3695, 0.6509, 0.5809]]}}, "values": {"formation_energy_eV_per_atom": -1.645, "energy_above_hull_meV_per_atom": 0, "cohesive_energy_eV_per_atom": 4.34, "band_gap_eV": 6.72, "gap_is_direct": true, "least_direct_gap_eV": 6.72, "density_g_per_cm3": 2.48, "volume_Å3_per_atom": 11.26, "magnetic_order": "none", "dimensions_of_bonding": 3, "is_polar": false, "nearest_neighbours_Å": {"H–O": 0.99, "S–O": 1.45, "Mg–O": 2.05}, "neighbours": {"Mg": "6 O (4 at 2.05 and 2 at 2.09 Å) [MgO₆ octahedron]", "H": "1 O at 0.99 Å, facing 1 O at 1.74 Å (O–H···O 158°)", "S": "4 O at 1.45 to 1.56 Å", "O1, O2 and O4": "1 S at 1.45 to 1.47 Å and 1 Mg at 2.05 to 2.09 Å", "O3": "1 H at 0.99 Å and 1 S at 1.56 Å"}, "lowest_mixture_of_other_formulas": [{"formula": "Mg(HSO4)2·H2O", "space_group": "P2_1/c", "share_of_atoms": 0.615, "formation_energy_eV_per_atom": -1.546, "structure_is_from": "the Materials Project"}, {"formula": "MgS2O7", "space_group": "P-1", "share_of_atoms": 0.385, "formation_energy_eV_per_atom": -1.793, "structure_is_from": "the Materials Project"}], "energy_above_that_mixture_meV_per_atom": -4}, "measured": ["Measured at an unlisted temperature: a = 4.940 Å, b = 8.273 Å, c = 8.080 Å and β = 117.14° (Simonov et al., Kristallografiya 31, 1220, 1986; COD 1100084). The relaxed volume is 0.4% smaller. In the measured cell, the relaxed fractional coordinates put every atom but H within 0.09 Å of its measured place, and every H within 0.38 Å. A measured place of H is often rough, above all where it was found with X-rays, which hardly see H and put it too near the atom that it is bonded to."], "notes_on_the_results": {"notes": ["DFT reaches this structure both by itself and after a learned potential has taken the relaxation's first steps. No distortion of lower symmetry was looked for, except any that an order of spins or orbitals brings, so the crystal may be unstable against one.", "Through its 6 O, Mg shares corners with 6 S. Through its 4 O, S shares corners with 3 Mg.", "Another structure of this formula, one from the Materials Project in space group P2_1/c too but with its atoms arranged differently, lies 597 meV per atom above the crystal.", "No moments survive from a start with parallel spins.", "The band gap is direct, at Γ."]}, "run_times": {"relaxation_and_ground_state": ["The learned potential PET-MAD, first guess at the structure, which DFT may not use (26 atoms): 14 s on 4 vCPUs (Intel Xeon).", "r²SCAN single point, 3 runs (26 atoms): from 8 s (36 k-points, spin-polarised) to 10 s (144 k-points) on 16 vCPUs (AMD EPYC), summing to 27 s.", "r²SCAN relaxation, 2 runs (26 atoms): 9 s (24 k-points, 10 steps) and 10 s (36 k-points, 7 steps) on 16 vCPUs (AMD EPYC).", "r²SCAN single point with band energies (26 atoms, 36 k-points, bands at 101 k-points): 18 s on 16 vCPUs (AMD EPYC).", "r²SCAN single point with band energies (26 atoms, 36 k-points, bands at 6 k-points): 11 s on 4 vCPUs (AMD EPYC).", "Together these used 19 vCPU-minutes."]}}